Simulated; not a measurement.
{"material": "amorphous SiO₂/largely crystalline HfO₂ with an oxide layer of 75% Sm and 25% Rb", "family": "dipole layers between amorphous silica and largely crystalline hafnia", "design": {"dopant": "Rb", "codopant": "Sm", "share": 75}, "added_cations_1e14_per_cm2": {"Rb": 1.81, "Sm": 5.44}, "method": "Learned potentials made this structure. NEP89 quenched the two films, and PET-MAD relaxed them, and then, with every mass set to 25 u, melted the middle of the stack at 5000 K, held it at 3200 K for 4.5 ps, cooled it to 1400 K in 9 ps and then to 100 K, and relaxed it. r²SCAN in our DFT code at 500 eV (PAW, Γ point, dipole correction) then relaxed it for up to 12 steps, towards 0.12 eV/Å. Atoms tagged 0 stayed where the potentials put them, and those tagged 2 moved as one body. The undoped stacks' and crystalline oxides' values were calculated beforehand in our DFT code, with the same PAW files. A threshold shift is the vacuum step of a blank, which is the same stack with a layer of HfO₂, less this stack's. The learned potential is poor for open 4f shells, so it melted Y in place of Sm, and only the DFT relaxation tells the two apart. There Sm is trivalent, with its 4f electrons held in the core, so their levels are left out of the gap.", "check_against_measurements": "This method missed its check: for six elements, differences between mean shifts were 0.32 V off, where 0.25 was allowed and predicting no change gives 0.44. That supports a large change's direction, and not its size. The other quantities are unchecked. No measured shift was compared for Rb. No measured shift was compared for Sm.", "limits": "There is no silicon channel, gate metal or fixed charge, and the layer was put at the interface by hand. The potentials have no explicit long-range electrostatics. PET-MAD's energies favour large dipoles more than r²SCAN's do, so it probably exaggerates differences between layers. The slab's free faces can set its gap. The melt's height is fixed by an assumed volume for each oxide, which the added thickness mostly repeats.", "note": "This is one small glass. Its step scatters from glass to glass by 0.6 to 1.2 V, depending on the layer, so only the mean of many is a prediction. A state's shares are as our DFT code divides it among the atoms, and another division would give other shares.", "caution": "Some of these results are doubtful; see the notes after them.", "zero_of_the_shifts": "The blank only adds HfO₂ to HfO₂, which should shift nothing, yet its vacuum step lies 0.26 ± 0.05 V from that of the stack with no layer, for an unknown cause. So the zero of these shifts is unsure by about that much, and those from the blank were mostly more negative than the measured ones.", "threshold_shift_of_all_cells_V": {"mean": -0.799, "standard_error": 0.088, "cells": 126, "mean_from_the_stack_with_no_layer": -0.53}, "r2SCAN": {"vacuum_step_hafnia_less_silica_eV": -1.526, "slab_gap_eV": 3.376, "highest_filled_state_shares": {"O": 0.94, "Si": 0.0, "Hf": 0.04, "Sm": 0.02, "Rb": 0.0}, "lowest_empty_state_shares": {"O": 0.46, "Si": 0.0, "Hf": 0.53, "Sm": 0.0, "Rb": 0.0}, "threshold_shift_V": -0.044, "largest_force_left_eV_per_angstrom": 0.109, "dopants": {"Rb": {"effective_coordination_number": 7.2, "oxygen_bond_angstrom": 3.043, "share_of_its_oxygens_on_Si": 0.82, "share_of_its_oxygens_on_Hf": 0.35}, "Sm": {"effective_coordination_number": 5.09, "oxygen_bond_angstrom": 2.323, "share_of_its_oxygens_on_Si": 0.29, "share_of_its_oxygens_on_Hf": 0.79}}, "Si_O_Si_bridges": 44, "oxygens_on_one_Si": 9, "O_O_bonds": 0}, "structure_from_the_learned_potentials": {"cell_angstrom": [10.5, 10.5, 29.0], "elements": "O Si Si O O Si Si O O Si O O O O O O Si Si O O O O O Si O O O O O Si O O Si Si Si O O O O O Si O Si O O Si O Si O O O O O O Si Si Si O Si O Si O O O O O Si Si Si O O O O O O O Hf O O Hf Hf O Hf O Hf O O Hf O O O Hf O O Hf O Hf O O Hf O O O O Hf O O O Hf Hf O O O Hf O Hf O Hf O O O Hf O Hf O Hf O O O Hf O O Hf O O Hf O Hf O O O Hf O O O Sm O Rb O O Sm O Sm O O Sm O Sm O O Rb Sm", "tags": "011101101001001000001100111100000101100011010011010001100011010011011000122121121211212112122221111211222212211222212111211221121211122122112122111111111111111111", "positions_angstrom": [[3.617, 1.126, 7.251], [1.69, 1.221, 10.668], [7.971, 0.49, 11.68], [8.484, 1.171, 10.283], [2.63, 7.328, 5.424], [4.886, 5.337, 12.36], [3.05, 2.834, 12.738], [6.095, 4.151, 5.661], [0.162, 8.848, 16.956], [1.507, 3.139, 6.047], [9.418, 0.23, 5.878], [3.738, 10.209, 13.039], [2.141, 4.634, 5.808], [0.182, 6.115, 5.87], [6.11, 2.776, 9.98], [10.441, 2.784, 5.715], [6.279, 2.517, 5.851], [1.749, 6.162, 6.2], [7.219, 9.412, 6.73], [8.988, 1.961, 7.801], [3.823, 9.688, 15.675], [7.371, 9.557, 11.253], [2.459, 2.173, 5.15], [8.832, 9.543, 6.831], [5.985, 4.129, 12.119], [4.207, 8.792, 10.703], [9.245, 7.891, 10.489], [9.528, 1.24, 19.097], [9.32, 8.074, 6.434], [2.61, 7.685, 8.52], [4.846, 8.746, 6.191], [6.202, 2.205, 7.45], [6.778, 5.261, 6.652], [7.81, 7.996, 11.262], [9.443, 6.507, 6.806], [0.386, 1.238, 9.702], [6.788, 1.538, 12.156], [1.699, 2.822, 7.642], [9.465, 6.393, 8.438], [7.808, 2.2, 5.4], [3.123, 9.26, 11.849], [4.376, 6.276, 11.164], [3.26, 8.761, 5.967], [1.317, 7.971, 9.583], [5.09, 1.649, 5.135], [9.194, 1.832, 6.176], [2.919, 1.638, 9.719], [4.67, 10.142, 14.354], [9.324, 9.931, 8.329], [7.955, 7.421, 12.757], [3.969, 6.852, 8.833], [2.619, 8.9, 7.445], [6.53, 4.688, 8.151], [1.713, 2.337, 11.905], [5.775, 2.613, 11.55], [3.077, 2.262, 8.278], [6.088, 8.315, 7.097], [6.265, 6.781, 6.607], [10.415, 7.037, 9.725], [5.385, 6.04, 13.711], [3.602, 1.123, 5.62], [4.301, 2.155, 11.949], [8.343, 5.433, 6.307], [1.749, 6.509, 7.808], [6.58, 7.109, 10.658], [2.352, 8.074, 12.571], [5.746, 3.326, 8.528], [9.443, 0.918, 9.013], [5.084, 7.531, 9.983], [5.972, 8.356, 8.73], [3.092, 10.142, 5.117], [4.138, 3.494, 8.378], [1.659, 3.917, 17.914], [0.226, 7.741, 21.859], [0.275, 9.492, 23.814], [9.499, 8.568, 19.522], [1.641, 9.491, 22.339], [5.394, 1.031, 14.793], [5.737, 7.834, 18.753], [6.889, 2.484, 22.358], [4.668, 5.986, 17.113], [5.478, 0.739, 21.869], [2.688, 4.114, 19.499], [5.944, 0.167, 17.711], [9.481, 4.235, 23.45], [6.127, 4.548, 16.951], [8.333, 9.488, 23.879], [10.204, 2.179, 17.444], [7.15, 2.917, 15.019], [8.001, 4.234, 22.071], [3.287, 7.55, 17.926], [6.889, 5.985, 22.357], [3.076, 9.489, 23.874], [8.335, 5.988, 23.879], [1.64, 2.49, 22.336], [7.23, 9.728, 20.239], [6.81, 7.43, 14.374], [5.937, 9.207, 13.986], [3.477, 4.889, 16.047], [6.893, 9.486, 22.353], [2.091, 6.0, 20.141], [3.953, 9.89, 19.277], [5.519, 2.484, 23.83], [5.474, 4.234, 21.871], [1.639, 5.991, 22.339], [2.755, 7.741, 22.055], [3.049, 2.604, 14.31], [8.004, 7.736, 22.066], [9.479, 7.737, 23.449], [1.333, 4.888, 15.957], [4.08, 2.12, 19.217], [5.475, 7.73, 21.871], [8.334, 2.484, 23.883], [9.482, 0.737, 23.448], [5.52, 5.982, 23.83], [9.353, 7.559, 16.3], [0.224, 4.239, 21.858], [5.614, 0.774, 19.565], [5.51, 7.52, 16.167], [8.143, 8.79, 15.32], [0.277, 2.49, 23.815], [4.734, 9.088, 17.35], [6.772, 2.298, 20.19], [4.222, 4.238, 23.451], [5.519, 9.486, 23.82], [8.182, 4.199, 16.039], [0.435, 6.284, 16.982], [2.758, 0.738, 22.053], [1.12, 5.631, 14.187], [4.223, 7.737, 23.451], [10.199, 3.673, 15.894], [7.116, 6.0, 20.271], [2.376, 0.822, 19.303], [2.754, 4.243, 22.055], [0.275, 5.988, 23.816], [7.622, 7.743, 19.476], [0.229, 0.744, 21.857], [4.224, 0.737, 23.45], [8.514, 3.585, 17.922], [1.466, 1.12, 17.648], [8.006, 0.736, 22.063], [9.484, 10.366, 20.318], [3.077, 2.489, 23.866], [3.077, 5.991, 23.871], [8.886, 0.419, 12.983], [4.966, 3.058, 15.395], [0.346, 5.822, 10.683], [1.079, 10.413, 14.671], [8.259, 7.004, 17.804], [1.278, 9.743, 20.125], [4.053, 7.271, 20.036], [9.271, 1.125, 16.18], [6.771, 4.169, 19.164], [8.185, 6.044, 15.252], [1.706, 2.478, 20.265], [0.978, 7.844, 18.578], [3.411, 4.472, 12.558], [7.702, 0.525, 14.83], [4.468, 5.185, 19.053], [1.975, 10.258, 11.228], [8.495, 4.445, 10.476], [1.808, 6.106, 12.248]]}, "structure_after_r2SCAN": {"cell_angstrom": [10.5, 10.5, 29.0], "elements": "O Si Si O O Si Si O O Si O O O O O O Si Si O O O O O Si O O O O O Si O O Si Si Si O O O O O Si O Si O O Si O Si O O O O O O Si Si Si O Si O Si O O O O O Si Si Si O O O O O O O Hf O O Hf Hf O Hf O Hf O O Hf O O O Hf O O Hf O Hf O O Hf O O O O Hf O O O Hf Hf O O O Hf O Hf O Hf O O O Hf O Hf O Hf O O O Hf O O Hf O O Hf O Hf O O O Hf O O O Sm O Rb O O Sm O Sm O O Sm O Sm O O Rb Sm", "tags": "011101101001001000001100111100000101100011010011010001100011010011011000122121121211212112122221111211222212211222212111211221121211122122112122111111111111111111", "positions_angstrom": [[3.617, 1.126, 7.251], [1.718, 1.195, 10.678], [7.964, 0.38, 11.634], [8.457, 1.127, 10.258], [2.63, 7.328, 5.424], [4.979, 5.241, 12.344], [2.981, 2.82, 12.758], [6.095, 4.151, 5.661], [0.533, 8.336, 16.895], [1.507, 3.139, 6.047], [9.418, 0.23, 5.878], [4.043, 10.054, 13.081], [2.141, 4.634, 5.808], [0.182, 6.115, 5.87], [6.04, 2.763, 9.996], [10.441, 2.784, 5.715], [6.279, 2.517, 5.851], [1.749, 6.162, 6.2], [7.219, 9.412, 6.73], [8.988, 1.961, 7.801], [4.128, 9.423, 15.697], [7.348, 9.451, 11.213], [2.459, 2.173, 5.15], [8.832, 9.543, 6.831], [6.005, 3.919, 12.242], [4.262, 8.718, 10.728], [9.292, 7.916, 10.433], [9.892, 0.795, 19.058], [9.32, 8.074, 6.434], [2.61, 7.685, 8.52], [4.846, 8.746, 6.191], [6.202, 2.205, 7.45], [6.778, 5.261, 6.652], [7.847, 7.911, 11.181], [9.443, 6.507, 6.806], [0.402, 1.149, 9.727], [6.725, 1.36, 12.091], [1.699, 2.822, 7.642], [9.465, 6.393, 8.438], [7.808, 2.2, 5.4], [3.252, 9.236, 11.911], [4.463, 6.176, 11.148], [3.26, 8.761, 5.967], [1.359, 7.931, 9.627], [5.09, 1.649, 5.135], [9.194, 1.832, 6.176], [2.933, 1.632, 9.718], [4.954, 9.987, 14.411], [9.324, 9.931, 8.329], [8.055, 7.252, 12.63], [3.969, 6.852, 8.833], [2.619, 8.9, 7.445], [6.53, 4.688, 8.151], [1.689, 2.38, 11.849], [5.724, 2.456, 11.538], [3.077, 2.262, 8.278], [6.088, 8.315, 7.097], [6.265, 6.781, 6.607], [10.423, 7.008, 9.697], [5.566, 5.883, 13.68], [3.602, 1.123, 5.62], [4.266, 2.055, 12.084], [8.343, 5.433, 6.307], [1.749, 6.509, 7.808], [6.635, 7.01, 10.557], [2.424, 8.095, 12.65], [5.746, 3.326, 8.528], [9.449, 0.906, 9.011], [5.126, 7.491, 9.956], [5.972, 8.356, 8.73], [3.092, 10.142, 5.117], [4.138, 3.494, 8.378], [1.991, 3.372, 17.762], [0.58, 7.154, 21.795], [0.628, 8.905, 23.75], [9.809, 8.116, 19.505], [1.994, 8.903, 22.275], [5.556, 0.934, 14.828], [6.128, 7.248, 18.58], [7.243, 1.896, 22.294], [5.038, 5.598, 17.04], [5.832, 0.151, 21.805], [3.03, 3.523, 19.351], [6.38, -0.374, 17.667], [9.835, 3.647, 23.386], [6.519, 4.208, 16.738], [8.687, 8.901, 23.815], [10.623, 1.8, 17.43], [7.658, 2.633, 14.843], [8.354, 3.646, 22.007], [3.637, 7.097, 17.824], [7.243, 5.397, 22.293], [3.43, 8.901, 23.81], [8.689, 5.4, 23.815], [1.994, 1.902, 22.272], [7.531, 9.163, 20.169], [7.136, 7.204, 14.376], [6.275, 9.078, 14.141], [3.849, 4.61, 15.893], [7.246, 8.898, 22.289], [2.424, 5.377, 20.069], [4.368, 9.34, 19.239], [5.873, 1.896, 23.766], [5.828, 3.646, 21.807], [1.993, 5.403, 22.275], [3.109, 7.153, 21.991], [2.873, 2.657, 14.336], [8.358, 7.148, 22.002], [9.833, 7.149, 23.385], [1.746, 4.344, 15.647], [4.453, 1.581, 19.204], [5.829, 7.142, 21.806], [8.688, 1.896, 23.819], [9.835, 0.15, 23.384], [5.874, 5.395, 23.766], [9.823, 7.052, 16.115], [0.578, 3.652, 21.794], [5.99, 0.215, 19.519], [5.836, 7.165, 16.072], [8.579, 8.377, 15.246], [0.63, 1.902, 23.751], [5.062, 8.655, 17.276], [7.182, 1.699, 20.152], [4.576, 3.65, 23.387], [5.873, 8.899, 23.756], [8.629, 3.864, 15.942], [0.845, 5.728, 16.76], [3.112, 0.151, 21.989], [1.272, 5.343, 14.046], [4.576, 7.149, 23.387], [10.57, 3.205, 15.754], [7.487, 5.474, 20.189], [2.743, 0.249, 19.274], [3.108, 3.655, 21.991], [0.629, 5.4, 23.752], [7.993, 7.194, 19.333], [0.582, 0.156, 21.793], [4.578, 0.149, 23.386], [8.903, 3.141, 17.818], [1.836, 0.599, 17.65], [8.36, 0.149, 21.999], [9.761, 9.913, 20.253], [3.431, 1.902, 23.802], [3.431, 5.404, 23.807], [8.941, 0.3, 12.88], [5.42, 3.122, 14.841], [0.317, 5.755, 10.613], [1.43, 10.062, 14.807], [8.813, 6.475, 17.714], [1.702, 9.157, 20.091], [4.387, 6.749, 19.964], [9.722, 0.7, 16.193], [7.069, 3.607, 19.054], [8.475, 5.684, 15.072], [2.053, 1.924, 20.191], [1.245, 7.191, 18.567], [3.508, 4.402, 12.55], [7.994, 0.227, 14.91], [4.786, 4.64, 18.895], [2.136, 10.302, 11.335], [8.574, 4.29, 10.618], [1.912, 6.092, 12.105]]}, "notes_on_the_results": {"known_limit": "Where our DFT code holds a lanthanide's 4f shell in the core, it uses pslibrary's PAW files with an added f projector. That projector was set by agreement with VASP, so a repeat in VASP isn't wholly independent. "}, "run_times": ["melt and quench of 2 cells with the learned potential PET-MAD, 64 runs (162 atoms): 2,104 to 6,999 s each on 4 vCPUs (AMD EPYC, Intel Xeon).", "r²SCAN relaxation in our DFT code, 127 runs (162 atoms): 196 to 1,359 s each on 16 vCPUs (AMD EPYC, Intel Xeon).", "HSE06 single point in our DFT code, 4 runs (162 atoms): 490 to 1,117 s each on 16 vCPUs (AMD EPYC, Intel Xeon)."]}